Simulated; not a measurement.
{"formula": "YAuSnS3", "space_group": "Pnma", "property": "Mössbauer parameters", "of": {"nucleus": "119Sn"}, "method": {"name": "r²SCAN", "program": "dft", "known_error": "In our tests its isomer shifts missed 27 measured ones by 0.12 mm/s on average, and its splittings were typically a quarter off, and too large for tin(II)."}, "notes": ["The parameters are for atoms at rest. Velocities are for the γ ray of 23.87 keV. The splitting has the sign of eQVzz, for the excited level's tabulated quadrupole moment Q of −132 mb (Stone, IAEA, INDC(NDS)-0833, 2021).", "The isomer shift is against CaSnO₃ or SnO₂, from the density at the nucleus by a straight line that is fitted to the measured shifts of 27 sites. How well it ranks similar crystals hasn't been tested.", "Spin–orbit coupling is left out, which can move the gradients at and beside Au and Sn. In our tests it moved some heavy elements' by next to nothing, and Bi's in Bi₂Se₃ by over half."], "structure": {"cell": {"a": 10.251, "b": 4.042, "c": 14.18}, "sites": [["Y", "4c", 0.0151, 0.25, 0.2386], ["Au", "4c", 0.2412, 0.25, 0.5972], ["Sn", "4c", 0.267, 0.25, 0.9412], ["S", "4c", 0.0175, 0.25, 0.6276], ["S", "4c", 0.2581, 0.25, 0.3159], ["S", "4c", 0.4672, 0.25, 0.6115]], "relaxed_in": "r²SCAN", "starting_structure": "a calculated one from the Open Quantum Materials Database"}, "values": {"sites": {"Sn": {"isomer_shift_mm_per_s": 3.4, "quadrupole_splitting_mm_per_s": -1.0, "Vzz_1e21_V_per_m2": 11.6, "asymmetry": 0.53, "Vzz_axis": "at 79° to its shortest bond (to S)"}}}, "ground_state": {"method": "r²SCAN", "program": "dft", "energy_above_hull_meV_per_atom": 46, "magnetic_order": "none"}, "notes_on_the_results": {"notes": ["By Löwdin's projections, Sn's valence shell holds 1.83 s and 1.72 p electrons, of which the p orbital along the axis of Vzz holds 0.48 electrons, and the two across it 0.62 each on average. These counts move charge from anions to cations, so they compare only between sites with like neighbours, and to about 0.03 electron. In our tests an imbalance of under 0.2 electron followed the gradient poorly. In a few test crystals an s electron was worth about +3.6 mm/s of shift, and a p electron −0.4.", "The remaining notes are on the crystal's structure and ground state.", "At its size, the gap in r²SCAN is typically 20 to 40% too narrow, by our tests, and can be under half the real one."]}, "run_times": {"this_property": ["r²SCAN single point with electric field gradients (24 atoms, 72 k-points): 12 s on 16 vCPUs (Intel Xeon).", "r²SCAN single point (24 atoms, 72 k-points): 21 s on 16 vCPUs (Intel Xeon).", "Together these used 8.8 vCPU-minutes."]}}